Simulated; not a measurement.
{"subject": "A step of wet etching: the Si–N bond of Si(OH)₃–NHSiH₃, attacked in water by OH⁻, with no further water molecules", "context": "The cluster is a free molecule that stands for one site of silicon nitride, with no lattice to hold it. The etchant is met in TMAH, KOH and ammonia baths. Clusters and etchants are crossed systematically, so this needn't be a workable etch, and one step's rate isn't a film's etch rate.", "cluster_smiles": "O[Si:1](O)(O)[NH:2][SiH3]", "etchant_smiles": "[OH-:3]", "numbered_atoms": "1 is the centre, 2 leaves it, and 3 or an atom like it attacks. Protons on N, O, S and halogens are free to move, so the names are of the starting forms.", "total_charge": -1, "method": {"search": "A learned potential (OrbMol-v2), with a correction for the solvent that we fitted to DFT, searched at random for the complexes, intermediates and saddles, with protons passing directly or by way of the other molecules. It kept only paths on which the named etchant breaks the named bond, though a water may bind the centre too, and which leave the cluster's other bonds whole. So an attack by another of the molecules, on another bond or on a capping group may be faster. Most of that search ran on a quicker network that we taught to copy the potential, which then refined the lowest. All structures are closed shells, so no path by way of radicals, or of the solid's own electrons and holes, was searched.", "structures_and_vibrations": "B3LYP-D4 in PySCF, in a C-PCM continuum of water with SMD's radii (but at least 2 Å for metals), then converged the lowest candidates, followed each saddle downhill to both its ends by relaxations in short steps, and gave the vibrations, by differences of its forces. Its basis is def2-SVP on H to F, and def2-TZVP on heavier atoms without the main groups' f functions, with diffuse functions on N, chalcogens and halogens. Every structure, vibration and energy here is from DFT or beyond. ", "energies": "Final energies are single points by PySCF, in the def2-TZVPD basis with density fitting, in SMD's continuum of water at 25 °C, with SMD18's radii for Br and I and at least 2 Å for each metal. Elements past Kr have def2's scalar-relativistic core potentials, and there is no other relativity, no spin–orbit coupling and no counterpoise correction. The second continuum is C-PCM, with 1.2 times the van der Waals radii (1.32 Å for H, and at least 2.4 Å for metals) and no surface tensions. The values in a vacuum are on the same structures. There most ions with two or more negative charges don't bind their last electrons, which only the basis holds in. CCSD(T) is a composite estimate of its basis limit in a vacuum, with ωB97M-V's solvation energy added: Hartree–Fock in quadruple zeta, MP2's correlation extrapolated from triple and quadruple zeta (both by PySCF), and Psi4's DLPNO-CCSD(T) less its local MP2 in triple zeta, with its normal cut-offs, but for a tight one on pairs and looser ones on triples. The bases are jun-cc-pV(n+d)Z for H, B to F and Al to Cl, cc-pwCVnZ for the d block, and aug-cc-pwCVnZ less its highest diffuse shell for the heavier p block, with core potentials from Cu on. The d block's outer cores and the heavier p block's d shells are correlated, and other cores are frozen. On 14 small reactions of ours, the local approximation was 0.014 eV (0.6% of their mean size) from canonical CCSD(T) on average, and at most 0.04 eV (3%), and bound every complex a little too weakly.", "charges_and_bond_orders": "Charges, Wiberg's bond orders (both in intrinsic atomic orbitals) and frontier levels are ωB97M-V's in SMD. Atoms are numbered by their lines in that point's own structure, and angles are in degrees.", "free_energies": "A free energy adds to each method's energy the zero-point and thermal terms of a rigid rotor and harmonic oscillator, with Grimme's free-rotor entropy for soft modes, at 1 mol/L. Each state is the lowest arrangement that was found for it, with no symmetry number or entropy of conformers, so values are for one bond. Changes of conformer and of hydrogen bonds, the moves of protons away from an intermediate's centre or within the reactants' and products' complexes, and a metal's uptake of water are all taken to be fast.", "barriers_and_rates": "The barrier is the largest rise in free energy along the path, from the separate reactants, their complex, or any intermediate that is reached before that rise's top. B3LYP-D4, with estimated thermal terms, judges which minima off the path are so reached. But where such a minimum seemed deep enough to raise the barrier, and its way in lay within about 30 kJ/mol of that top, ωB97M-V at 25 °C settles it for all methods. Every method's barrier is along the path that is lowest by ωB97M-V, which needn't be its own lowest. Rates are Eyring's, with no tunnelling or recrossing. The continuum is that of pure water at 25 °C at every temperature, which is a rough stand-in for a hot or concentrated bath, and its own entropy is counted in the energy. Bringing molecules together costs a gas's entropy here, so a barrier from the separate reactants probably grows too fast with temperature, by roughly 15 kJ/mol in 100 K, and these rates give no reliable activation energy."}, "known_errors": "These calculations missed their check against measurements, in every method. On 31 measured rates of molecules in water, ωB97M-V's barriers are 13 kJ/mol (17%) off on average, which is over a hundredfold in rate. It orders 49 of 53 clearly different pairs of molecules' rates rightly, but its differences are about as far off as the measured ones are large. Against 19 etch rates of Si, Ge and their compounds, each taken as one site's barrier, it's 27 kJ/mol (30%) off, and orders only 16 of 21 clear pairs rightly, so it doesn't predict selectivities. Its 22 activation energies are 30 kJ/mol (51%) too low on average. No molecule tested an oxidation, fluoride's attack on Si, or any bond of Si or Ge but Si–O, and nothing tested HfO₂, ZrO₂, a low-k film or any III–V compound but AlN. For Si–N bonds, ωB97M-V's barriers are 38 kJ/mol (40%) too low on average against six etch rates of silicon nitride, and they wrongly make it faster than silica in dilute HF. The continuum alone hydrates a small ion too weakly, so with few waters the separate reactants lie too high, by tens of kJ/mol where there are none, and the levels above them are too low. The barrier can still be much higher, with so little water to carry a proton or hydrate the group that leaves. Water's own path also runs in such a bath, so a barrier above water's doesn't mean that this etchant slows the step. In our own tests, three new searches in place of the one, with an earlier and less thorough way of following them up, moved 102 barriers by 4 kJ/mol (6%) on average, 13 of them by over 10, and by at most 26. Converging and vibrating the structures again in a triple-zeta basis on every atom moved 21 smaller cases' barriers by 1.2 kJ/mol (1.4%) on average, and by at most 4. The forces leave out the grid's response. Adding it, on a finer grid, moved 34 structures' free energies by 0.3 kJ/mol on average (0.4% of a typical barrier), and by at most 3.", "separate_reactants": {"about": "The zero of every level is the cluster alone at 1 mol/L, and the etchant together with its waters at 1 mol/L, each in the continuum.", "cluster": {"centre": "Si2", "centre's_charge": 1.91, "centre's_neighbours": [{"atoms": "Si2–N5", "group": "NH(Si), which leaves", "length_ang": 1.702, "bond_order": 0.78, "charge": -1.22, "hydrogen_bonds_accepted": 0}, {"atoms": "Si2–O1", "group": "OH", "length_ang": 1.643, "bond_order": 0.74, "charge": -0.91, "hydrogen_bonds_accepted": 0, "angle_from_the_leaving_atom": 114}, {"atoms": "Si2–O3", "group": "OH", "length_ang": 1.643, "bond_order": 0.74, "charge": -0.91, "hydrogen_bonds_accepted": 0, "angle_from_the_leaving_atom": 103}, {"atoms": "Si2–O4", "group": "OH", "length_ang": 1.643, "bond_order": 0.74, "charge": -0.91, "hydrogen_bonds_accepted": 0, "angle_from_the_leaving_atom": 115}], "highest_filled_eV": -9.897, "lowest_empty_eV": 0.642}, "etchant_with_its_waters": {"molecules": "OH⁻", "highest_filled_eV": -9.125}}, "mechanism": "associative: the centre takes a new group, and the bond breaks afterwards", "lowest_path_found": [{"point": "the reactants' complex", "molecules": "Si₂H₆NO₃⁻ + H₂O", "free_energy_at_25_C_kJ_per_mol": {"ωB97M-V": -50.9, "PBE0-D3(BJ)": -54.8, "r²SCAN-D4": -58.9, "LC-ωPBE-D3(BJ)": -48.7, "CCSD(T)": -52.3, "ωB97M-V in C-PCM": -70.1}, "energy_without_thermal_terms_by_ωB97M-V_kJ_per_mol": -83.3, "centre": "Si2", "centre's_charge": 1.83, "centre's_neighbours": [{"atoms": "Si2–N5", "group": "NH(Si), which leaves", "length_ang": 1.734, "bond_order": 0.7, "charge": -1.22, "hydrogen_bonds_accepted": 0}, {"atoms": "Si2–O1", "group": "O", "length_ang": 1.582, "bond_order": 1.01, "charge": -1.16, "hydrogen_bonds_accepted": 1, "angle_from_the_leaving_atom": 109}, {"atoms": "Si2–O3", "group": "OH", "length_ang": 1.673, "bond_order": 0.68, "charge": -0.94, "hydrogen_bonds_accepted": 0, "angle_from_the_leaving_atom": 109}, {"atoms": "Si2–O4", "group": "OH", "length_ang": 1.672, "bond_order": 0.68, "charge": -0.93, "hydrogen_bonds_accepted": 0, "angle_from_the_leaving_atom": 110}], "imaginary_modes_counted_as_real_per_cm": ["18i"]}, {"point": "saddle 1", "what": "Between the two ends of its descents, Si2–O7 forms.", "unstable_mode_per_cm": "188i", "that_mode_mostly_changes": ["Si2–O7"], "free_energy_at_25_C_kJ_per_mol": {"ωB97M-V": 4.0, "PBE0-D3(BJ)": 6.3, "r²SCAN-D4": 0.3, "LC-ωPBE-D3(BJ)": 10.4, "CCSD(T)": 7.2, "ωB97M-V in C-PCM": -18.8}, "energy_without_thermal_terms_by_ωB97M-V_kJ_per_mol": -33.1, "centre": "Si2", "centre's_charge": 1.86, "centre's_neighbours": [{"atoms": "Si2–N5", "group": "NH(Si), which leaves", "length_ang": 1.718, "bond_order": 0.74, "charge": -1.21, "hydrogen_bonds_accepted": 0}, {"atoms": "Si2–O1", "group": "OH", "length_ang": 1.675, "bond_order": 0.67, "charge": -0.93, "hydrogen_bonds_accepted": 0, "angle_from_the_leaving_atom": 98}, {"atoms": "Si2–O3", "group": "OH", "length_ang": 1.662, "bond_order": 0.71, "charge": -0.95, "hydrogen_bonds_accepted": 0, "angle_from_the_leaving_atom": 118}, {"atoms": "Si2–O4", "group": "OH", "length_ang": 1.663, "bond_order": 0.71, "charge": -0.95, "hydrogen_bonds_accepted": 0, "angle_from_the_leaving_atom": 118}, {"atoms": "Si2–O7", "group": "OH", "length_ang": 2.445, "bond_order": 0.19, "charge": -1.11, "hydrogen_bonds_accepted": 0, "angle_from_the_leaving_atom": 87}]}, {"point": "intermediate 1", "what": "an adduct", "molecules": "Si₂H₈NO₄⁻", "free_energy_at_25_C_kJ_per_mol": {"ωB97M-V": -36.7, "PBE0-D3(BJ)": -33.4, "r²SCAN-D4": -40.1, "LC-ωPBE-D3(BJ)": -32.0, "CCSD(T)": -35.6, "ωB97M-V in C-PCM": -61.3}, "energy_without_thermal_terms_by_ωB97M-V_kJ_per_mol": -85.8, "centre": "Si2", "centre's_charge": 1.82, "centre's_neighbours": [{"atoms": "Si2–N5", "group": "NH(Si), which leaves", "length_ang": 1.749, "bond_order": 0.71, "charge": -1.19, "hydrogen_bonds_accepted": 0}, {"atoms": "Si2–O1", "group": "OH", "length_ang": 1.713, "bond_order": 0.65, "charge": -0.94, "hydrogen_bonds_accepted": 0, "angle_from_the_leaving_atom": 120}, {"atoms": "Si2–O3", "group": "OH", "length_ang": 1.796, "bond_order": 0.52, "charge": -0.96, "hydrogen_bonds_accepted": 0, "angle_from_the_leaving_atom": 90}, {"atoms": "Si2–O4", "group": "OH", "length_ang": 1.707, "bond_order": 0.66, "charge": -0.94, "hydrogen_bonds_accepted": 0, "angle_from_the_leaving_atom": 122}, {"atoms": "Si2–O7", "group": "OH", "length_ang": 1.778, "bond_order": 0.56, "charge": -0.98, "hydrogen_bonds_accepted": 0, "angle_from_the_leaving_atom": 90}]}, {"point": "saddle 2", "what": "Between the two ends of its descents, Si2–N5 breaks and H11 moves from O7 to N5.", "unstable_mode_per_cm": "219i", "that_mode_mostly_changes": ["Si2–N5"], "free_energy_at_25_C_kJ_per_mol": {"ωB97M-V": 19.3, "PBE0-D3(BJ)": 16.8, "r²SCAN-D4": 10.1, "LC-ωPBE-D3(BJ)": 29.7, "CCSD(T)": 18.8, "ωB97M-V in C-PCM": -10.9}, "energy_without_thermal_terms_by_ωB97M-V_kJ_per_mol": -19.6, "centre": "Si2", "centre's_charge": 1.89, "centre's_neighbours": [{"atoms": "Si2–N5", "group": "NH(Si), which leaves", "length_ang": 2.483, "bond_order": 0.22, "charge": -1.25, "hydrogen_bonds_accepted": 0}, {"atoms": "Si2–O1", "group": "OH", "length_ang": 1.653, "bond_order": 0.72, "charge": -0.92, "hydrogen_bonds_accepted": 0, "angle_from_the_leaving_atom": 86}, {"atoms": "Si2–O3", "group": "OH", "length_ang": 1.661, "bond_order": 0.71, "charge": -0.94, "hydrogen_bonds_accepted": 0, "angle_from_the_leaving_atom": 78}, {"atoms": "Si2–O4", "group": "OH", "length_ang": 1.676, "bond_order": 0.67, "charge": -0.94, "hydrogen_bonds_accepted": 0, "angle_from_the_leaving_atom": 177}, {"atoms": "Si2–O7", "group": "OH", "length_ang": 1.66, "bond_order": 0.72, "charge": -0.95, "hydrogen_bonds_accepted": 0, "angle_from_the_leaving_atom": 77}]}, {"point": "the products' complex", "molecules": "SiH₃O₄⁻ + SiH₅N", "free_energy_at_25_C_kJ_per_mol": {"ωB97M-V": -61.1, "PBE0-D3(BJ)": -62.3, "r²SCAN-D4": -69.2, "LC-ωPBE-D3(BJ)": -56.8, "CCSD(T)": -61.8, "ωB97M-V in C-PCM": -72.5}, "energy_without_thermal_terms_by_ωB97M-V_kJ_per_mol": -102.2, "centre": "Si2", "centre's_charge": 1.84, "centre's_neighbours": [{"atoms": "Si2–N5", "group": "NH₂(Si), which leaves", "length_ang": 3.796, "bond_order": 0, "charge": -1.01, "hydrogen_bonds_accepted": 1}, {"atoms": "Si2–O1", "group": "OH", "length_ang": 1.677, "bond_order": 0.67, "charge": -0.94, "hydrogen_bonds_accepted": 0}, {"atoms": "Si2–O3", "group": "OH", "length_ang": 1.659, "bond_order": 0.7, "charge": -0.97, "hydrogen_bonds_accepted": 0}, {"atoms": "Si2–O4", "group": "O", "length_ang": 1.571, "bond_order": 1.09, "charge": -1.24, "hydrogen_bonds_accepted": 0}, {"atoms": "Si2–O7", "group": "OH", "length_ang": 1.681, "bond_order": 0.66, "charge": -0.95, "hydrogen_bonds_accepted": 0}]}], "barrier": {"at_25_C_kJ_per_mol": {"ωB97M-V": 70.1, "PBE0-D3(BJ)": 71.5, "r²SCAN-D4": 69.0, "LC-ωPBE-D3(BJ)": 78.4, "CCSD(T)": 71.1, "ωB97M-V in C-PCM": 59.2}, "range_over_the_methods_kJ_per_mol": 19.2, "that_range_as_percent_of_ωB97M-V's_barrier": 27, "by_ωB97M-V_it_runs": "from the reactants' complex to saddle 2", "its_parts_by_ωB97M-V_kJ_per_mol": {"energy_in_a_vacuum": 9.4, "the_continuum": 54.3, "zero_point_energy": -0.2, "thermal_enthalpy": -4.6, "minus_T_times_entropy": 11.3}, "the_same_rise_by_the_structures'_B3LYP-D4_kJ_per_mol": 92.7}, "rates": [{"celsius": 25, "barrier_by_ωB97M-V_kJ_per_mol": 70.1, "log10_of_the_rate_per_second_with_1_mol_per_L_of_etchant": {"ωB97M-V": 0.5, "PBE0-D3(BJ)": 0.3, "r²SCAN-D4": 0.7, "LC-ωPBE-D3(BJ)": -0.9, "CCSD(T)": 0.3, "ωB97M-V in C-PCM": 2.4}, "log10_of_the_dilute_rate_constant_from_the_separate_reactants_by_ωB97M-V_L_per_mol_s": 9.4}, {"celsius": 80, "barrier_by_ωB97M-V_kJ_per_mol": 71.7, "log10_of_the_rate_per_second_with_1_mol_per_L_of_etchant": {"ωB97M-V": 2.3, "PBE0-D3(BJ)": 2.1, "r²SCAN-D4": 2.4, "LC-ωPBE-D3(BJ)": 1.0, "CCSD(T)": 2.1, "ωB97M-V in C-PCM": 3.9}}], "net_reaction": {"about": "That bond's reaction with the neutral reagent, between separate molecules in the continuum with no explicit water, each at 1 mol/L but for water, which is pure. Against eight measured equilibria, ωB97M-V's net reactions are 28 kJ/mol (109%) too favourable for the four in which HF replaces a borate's OH, and 6 (47%) off on average for the rest.", "smiles": "O + O[Si](O)(O)N[SiH3] >> N[SiH3] + O[Si](O)(O)O", "free_energy_at_25_C_kJ_per_mol": {"ωB97M-V": -37.4, "PBE0-D3(BJ)": -35.2, "r²SCAN-D4": -40.4, "LC-ωPBE-D3(BJ)": -33.6, "CCSD(T)": -36.3, "ωB97M-V in C-PCM": -41.5}, "energy_without_thermal_terms_by_ωB97M-V_kJ_per_mol": -22.4}, "starts_in_the_search": 11455, "series": ["Si–NHSiH₃, with NH₂ or OH on the centre, in which what changes is the number of OH groups on the centre", "Si–NHSiH₃, with OH or F on the centre, in which what changes is the number of F groups on the centre", "Si(OH)–NHSiH₃, with OH or NHSiH₃ on the centre, in which what changes is the number of NHSiH₃ groups on the centre", "Si(OH)₃ bound to N, in which what changes is the group that leaves", "Si(OH)₃ bound to SiH₃ through a bridge, in which what changes is the bridge", "Si(OH)₃–NHSiH₃ with each etchant"], "structures_ang": {"the separate cluster": ["O 0.000 -0.064 -2.437", "Si -0.489 0.270 -0.905", "O 0.130 1.678 -0.326", "O -2.114 0.338 -1.137", "N 0.019 -0.865 0.258", "Si 0.918 -0.615 1.723", "H 0.947 -0.204 -2.588", "H -0.049 2.507 -0.793", "H -2.675 0.465 -0.358", "H -0.240 -1.836 0.075", "H 2.266 -0.049 1.460", "H 1.068 -1.937 2.377", "H 0.219 0.311 2.650"], "the reactants' complex": ["O -0.018 1.154 0.956", "Si 0.139 0.981 -0.608", "O 1.707 1.048 -1.189", "O -0.481 2.227 -1.535", "N -0.585 -0.519 -1.092", "Si -1.360 -1.658 -0.058", "O 1.694 -0.109 2.478", "H 1.040 0.392 1.888", "H 2.306 0.374 -0.839", "H -1.422 2.412 -1.405", "H -0.548 -0.767 -2.080", "H -2.533 -1.086 0.658", "H -1.838 -2.790 -0.896", "H -0.455 -2.210 0.987", "H 2.354 0.551 2.733"], "saddle 1": ["O 1.102 -1.449 -0.781", "Si 0.801 -0.187 0.279", "O 0.920 -0.939 1.757", "O 2.055 0.854 -0.050", "N -0.762 0.245 -0.289", "Si -1.701 -0.510 -1.525", "O 0.541 1.611 1.914", "H 1.916 -1.952 -0.642", "H 0.764 -0.210 2.397", "H 1.916 1.605 0.563", "H -1.196 1.044 0.168", "H -1.998 -1.939 -1.239", "H -2.991 0.224 -1.610", "H -1.053 -0.462 -2.863", "H -0.314 2.065 1.921"], "intermediate 1": ["O 2.153 0.222 0.167", "Si 0.517 0.678 -0.053", "O 0.149 -0.015 1.563", "O 0.033 2.213 0.516", "N -0.622 -0.435 -0.777", "Si -1.492 -1.651 0.065", "O 0.851 1.381 -1.652", "H 2.678 0.413 -0.622", "H 0.820 -0.645 1.857", "H -0.169 2.178 1.462", "H -0.780 -0.364 -1.779", "H -0.650 -2.664 0.757", "H -2.489 -1.158 1.054", "H -2.276 -2.401 -0.964", "H 1.277 2.247 -1.595"], "saddle 2": ["O -1.278 1.329 -0.079", "Si -1.405 -0.297 -0.348", "O -1.383 -1.285 0.987", "O -3.039 -0.305 -0.718", "N 1.022 -0.391 0.165", "Si 2.106 0.834 0.558", "O -0.756 -0.879 -1.761", "H -0.394 1.648 0.161", "H -0.455 -1.283 1.295", "H -3.423 -1.172 -0.910", "H 0.213 -0.839 -1.608", "H 1.347 2.131 0.555", "H 2.760 0.777 1.912", "H 3.265 1.068 -0.375", "H 1.421 -1.335 0.167"], "the products' complex": ["O -1.208 0.005 3.233", "Si -0.531 0.404 1.751", "O -1.055 -0.894 0.860", "O -0.877 1.842 1.221", "N 0.121 -1.057 -1.692", "Si 0.541 0.531 -2.278", "O 1.137 0.257 1.906", "H -1.218 0.722 3.883", "H -0.660 -0.958 -0.049", "H 0.909 -1.688 -1.526", "H -0.574 -1.563 -2.246", "H 1.154 0.539 -3.636", "H 1.511 1.121 -1.328", "H -0.700 1.340 -2.326", "H 1.451 -0.601 2.226"]}, "run_times": ["search by a learned potential (OrbMol-v2) plus a model of solvation, 2 runs (13 to 15 atoms): 157 to 742 s each on 16 vCPUs (AMD EPYC).", "convergence of saddles, with the descents to their ends, by B3LYP-D4 in C-PCM water, in PySCF, 2 runs (15 atoms): 364 to 383 s each on 4 vCPUs (AMD EPYC).", "relaxation of the lowest candidates by B3LYP-D4 in C-PCM water, in PySCF, 8 runs (2 to 15 atoms): 13 to 245 s each on 4 vCPUs (AMD EPYC).", "vibrations by B3LYP-D4 in C-PCM water, in PySCF, 5 runs (15 atoms): 135 to 209 s each on 16 vCPUs (AMD EPYC, Intel Xeon).", "vibrations by B3LYP-D4 in C-PCM water, in PySCF, 5 runs (2 to 13 atoms): 4 to 272 s each on 4 vCPUs (AMD EPYC).", "search by a learned potential (OrbMol-v2) plus a model of solvation, 4 runs (2 to 9 atoms): 10 to 208 s each on 4 vCPUs (AMD EPYC).", "def2-TZVPD single points in PySCF, in four functionals in SMD water, and in ωB97M-V also in C-PCM and a vacuum, 10 runs (2 to 15 atoms): 11 to 217 s each on 4 vCPUs (AMD EPYC, Intel Xeon)."]}